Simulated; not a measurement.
{"formula": "TiGa3", "space_group": "Pm-3m", "property": "optical response and colour of a metal", "method": {"name": "r²SCAN", "program": "dft", "known_error": "In our tests on 21 metals, its reflectance near 633 nm missed the measured one by 4 percentage points in the median, but by 19 to 28 in copper, TiN and AuAl₂, and in an earlier test by 38 in VN."}, "notes": ["The spectrum is that of independent particles, without local fields or spin–orbit coupling. The free electrons' damping isn't calculated, but taken as 0.1 eV. The transitions between bands are smeared by 0.1 eV, and their lifetimes, which would smooth peaks and dips, are left out.", "A reflectance is a flat surface's at normal incidence, and the colour is that of its mirror reflection in daylight. They and ε are means over polarisations. The film is free-standing and has that mean ε, and the sunlight is AM1.5G. The sphere is far smaller than the wavelength, and a value for a range is a mean over photon energy. The dip is the lowest clear local minimum from 390 to 750 nm, and its place is only rough.", "The lowest plasmon is taken as the first energy at which ε₁ rises through zero with an ε₂ under 2, or under 5 if that zero is sharp. The strongest peak of energy loss can lie far higher. Over 8 eV ε₁ often grazes zero, so the plasmon can be many eV wide, and another zero could have counted. Its energy hasn't been tested against measurement."], "values": {"unscreened_plasma_energy_of_free_electrons_eV": 6.78, "lowest_plasmon_eV": 15.23, "interband_onset_eV": null, "reflectance_percent": {"450 nm": 50, "550 nm": 54, "633 nm": 48, "650 nm": 48}, "permittivity_at_633_nm": {"ε1": 4.0, "ε2": 17}, "dip_in_reflectance": {"wavelength_nm": 420, "reflectance_percent": 46}, "interband_ε2": {"0.5 eV": 57, "0.75 eV": 37, "1 eV": 27, "1.25 eV": 18, "1.5 eV": 14, "2 eV": 17, "3 eV": 16, "5 eV": 19}, "colour_CIELAB": {"L*": 78, "a*": -8, "b*": 2, "C*": 8}, "sunlight_absorbed_by_an_opaque_piece_percent": 37, "daylight_through_a_10_nm_film_percent": 20, "absorption_of_a_small_sphere_in_water_um2_per_um3": {"400 to 700 nm": 13, "700 to 1350 nm": 6.1}, "mean_interband_ε2_from_800_to_2500_nm": 27}, "structure": {"cell": {"a": 3.951}, "sites": [["Ti", "1a", 0, 0, 0], ["Ga", "3c", 0, 0.5, 0.5]], "relaxed_in": "r²SCAN", "starting_structure": "a calculated one from the Alexandria database"}, "ground_state": {"method": "r²SCAN", "program": "dft", "energy_above_hull_meV_per_atom": 72, "magnetic_order": "none"}, "notes_on_the_results": {"notes": ["The mean ε₁ first rises through zero at 1.78 eV, but with an ε₂ of 16 that is too damped to count as a plasmon. The lowest zero that is sharp, or has little loss, is the plasmon at 15.23 eV.", "Up to 8 eV, the mean ε₂ of the transitions between bands has local peaks of 25 at 2.3 eV and 23 at 3.9 eV. It is already over 1 at 0.3 eV, the lowest energy that is looked at, so no onset is given. A clear window, in which it stays under 1 just above the plasmon, is looked for only where the plasmon lies under 5 eV.", "Between 0.5 and 5 eV, a small sphere of it in water absorbs with its most prominent peak at 4.76 eV, where its cross-section for each volume is 33 μm² per μm³ and ε is −4.5 + 15i. The sphere's plasmon needs ε₁ near −3.5 and a small ε₂.", "The remaining notes are on the crystal's structure and ground state.", "The crystal lies 72 meV per atom above another structure of this formula, a measured one (COD 1533859) in space group I4/mmm."]}, "run_times": {"this_property": ["r²SCAN single point with independent-particle optics (4 atoms, 11×11×11 k-mesh, 52 bands, k·p interpolation between the k-points): 27 s on 4 vCPUs (Intel Xeon)."]}}